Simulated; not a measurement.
{"formula": "Na8PbO6", "space_group": "R-3", "property": "electric field gradients and quadrupole couplings", "method": {"name": "r²SCAN", "program": "dft", "known_error": "In our tests on 74 crystals, 83 quadrupole couplings of various elements lay typically 10% from the measured ones, and within 25% four times in five, though small ones can be far off."}, "notes": ["The gradients are for atoms at rest. Vzz is the tensor's principal value of largest size. A coupling is the size of eQVzz/h, for the isotope's tabulated quadrupole moment Q (Stone, IAEA, INDC(NDS)-0833, 2021). A site's number counts its element's sites in the structure's order.", "Spin–orbit coupling is left out, which can move the gradients at and beside Pb. In our tests it moved some heavy elements' by next to nothing, and Bi's in Bi₂Se₃ by over half.", "We haven't compared a gradient at Pb with measurement, so the known error doesn't cover it.", "The remaining notes are on the crystal's structure and ground state.", "The gap in r²SCAN is typically 20 to 30% too narrow, by our tests."], "structure": {"cell": {"a": 6.335, "c": 17.081}, "sites": [["Na", "6c", 0, 0, 0.3404], ["Na", "18f", 0.0196, 0.3772, 0.8841], ["Pb", "3a", 0, 0, 0], ["O", "18f", 0.013, 0.3027, 0.075]], "relaxed_in": "r²SCAN", "starting_structure": "a calculated one, made by putting other elements into a structure from the Materials Project or the Crystallography Open Database and relaxing it with the learned potential PET-OMat"}, "values": {"sites": {"Na1": {"Vzz_1e21_V_per_m2": 1.34, "asymmetry": 0.0, "Vzz_axis": "along c", "isotope": "23Na", "quadrupole_coupling_size_MHz": 3.37, "highest_NQR_line_MHz": 1.69}, "Na2": {"Vzz_1e21_V_per_m2": -1.26, "asymmetry": 0.6, "Vzz_axis": "at 36° to its shortest bond (to O)", "isotope": "23Na", "quadrupole_coupling_size_MHz": 3.16, "highest_NQR_line_MHz": 1.67}, "Pb": {"Vzz_1e21_V_per_m2": 1.31, "asymmetry": 0.0}, "O": {"Vzz_1e21_V_per_m2": 7.94, "asymmetry": 0.11, "isotope": "17O", "quadrupole_coupling_size_MHz": 4.91, "highest_NQR_line_MHz": 1.47}}}, "ground_state": {"method": "r²SCAN", "program": "dft", "energy_above_hull_meV_per_atom": 26, "magnetic_order": "none"}, "run_times": {"this_property": ["r²SCAN single point with electric field gradients (15 atoms, 6×6×6 k-mesh): 17 s on 4 vCPUs (Intel Xeon)."]}}